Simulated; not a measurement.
{"formula": "Ca6Ge2NF", "space_group": "Fm-3m", "property": "electronic permittivity and Born charges", "method": {"name": "HSE06 perturbation theory, with the ions held, on the structure from r²SCAN", "program": "dft", "known_error": "In our tests of HSE06 on 19 crystals without moments, the electronic permittivity was typically 2% from the measured one, and at worst 35% too low."}, "notes": ["The indices and the reflectance, at normal incidence, hold well below the gap and above the vibrations, and the polarisability is by Clausius and Mossotti's relation.", "Tensors have x along a and y in the plane of a and b, and a Born tensor is that of the atom at its site's listed position, with a row for each direction of the field."], "caution": "Some of these results are doubtful; see the notes after them.", "values": {"electronic_permittivity": 12.0, "refractive_index": 3.47, "principal_refractive_indices": [3.47, 3.47, 3.47], "birefringence": 0.0, "reflectance_below_the_gap": 0.305, "electronic_polarisability_Å3_per_formula_unit": 40.8, "electronic_permittivity_tensor": [[12.0, 0, 0], [0, 12.0, 0], [0, 0, 12.0]], "born_charges_e": [{"site": "Ca", "mean": 2.21, "tensor": [[1.56, 0, 0], [0, 2.54, 0], [0, 0, 2.54]]}, {"site": "Ge", "mean": -3.55}, {"site": "N", "mean": -3.66}, {"site": "F", "mean": -2.51}]}, "structure": {"cell": {"a": 9.545}, "sites": [["Ca", "24e", 0.2424, 0, 0], ["Ge", "8c", 0.25, 0.25, 0.25], ["N", "4a", 0, 0, 0], ["F", "4b", 0.5, 0.5, 0.5]], "relaxed_in": "r²SCAN", "starting_structure": "a calculated one from the Alexandria database"}, "ground_state": {"method": "r²SCAN", "program": "dft", "energy_above_hull_meV_per_atom": 0, "magnetic_order": "none"}, "notes_on_the_results": {"notes": ["Where the gap without exact exchange is narrow or closed, as it is here, HSE06's electronic permittivity can be far off.", "The structure's stability wasn't tested in HSE06. In r²SCAN a vibration at Γ is imaginary, at 60i cm⁻¹.", "The remaining notes are on the crystal's structure and ground state.", "In r²SCAN, a gap as narrow as this crystal's is often half the real one, or less."]}, "run_times": {"this_property": ["HSE06 single point (10 atoms, 4×4×4 k-mesh): 14 s on 16 vCPUs (AMD EPYC).", "HSE06 DFPT permittivity and Born charges with their ground state (10 atoms, 4×4×4 k-mesh, 8×8×8 non-uniform k-mesh for the field's response in a reduced basis, 3×3×3 k-mesh for the exact exchange in that response): 5.0 min on 32 vCPUs (AMD EPYC).", "Together these used 2.7 vCPU-hours."]}}